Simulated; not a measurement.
{"formula": "Sr2TbAlSe5", "space_group": "Cmc2_1", "property": "point defect", "of": {"defect": "La on Sr's site", "site": ["Sr", "4a", 0, 0.1168, 0]}, "method": {"name": "HSE06 supercell at one k-point, with the atoms held where r²SCAN+rVV10 left them after a search in PBEsol, and corrected for its size", "program": "VASP 6.6.1, with our DFT code for the band gap and the permittivities, and pydefect 0.10.1 for the correction"}, "notes": ["Charges from +1 to −1 were calculated, in a supercell of 54 atoms whose images lie 11.0 Å apart. There, at one mean-value k-point, away from Γ, VASP relaxed eleven defect structures with PBEsol, and then, with r²SCAN+rVV10, the best at each charge that the defect held. A relaxation stops, often at its first step in the second functional, once it is predicted to gain under 4 meV more in the first or 8 meV in the second, and that gain is counted. One that runs out of steps may have up to 50 meV left. The size correction (after Kumagai and Oba) uses a static permittivity of 12.5 to 13.1 by axis. Of two sites it is on the one that is lowest at a charge of +1, by 0.00 eV in PBEsol. Its other charges were started only there, and on another site its levels may differ.", "Only the nearest neighbours are listed, so longer bonds may be left out.", "The remaining notes are on the crystal's structure and ground state.", "Tb is calculated as trivalent, with its 4f electrons held in the core, so their moment and levels are left out. Its PAW file is pslibrary's, regenerated with an added f projector that was set by agreement with VASP.", "The gap in r²SCAN+rVV10 is usually too narrow, but the 4f levels that are left out, above all Pr's and Tb's, can really lie inside a wide gap, and make the real one narrower still."], "caution": "Some of these results are doubtful; see the notes after them.", "values": {"host_band_gap_eV": 2.46, "stable_charges": [1, 0], "further_charges_may_be_stable": true, "transition_levels": [{"charges": "+1/0", "above_valence_band_eV": 2.42, "below_conduction_band_eV": 0.04, "kind": "shallow donor"}]}, "structure": {"cell": {"a": 4.088, "b": 18.367, "c": 12.823}, "sites": [["Sr", "4a", 0, 0.1168, 0], ["Sr", "4a", 0, 0.1248, 0.3561], ["Tb", "4a", 0, 0.2064, 0.655], ["Al", "4a", 0, 0.4425, 0.2549], ["Se", "4a", 0, 0.0423, 0.6505], ["Se", "4a", 0, 0.2941, 0.0053], ["Se", "4a", 0, 0.3166, 0.3137], ["Se", "4a", 0, 0.356, 0.6761], ["Se", "4a", 0, 0.4975, 0.9148]], "relaxed_in": "r²SCAN+rVV10", "starting_structure": "a calculated one from the Alexandria database"}, "ground_state": {"method": "r²SCAN+rVV10", "program": "our DFT code", "energy_above_hull_meV_per_atom": 8, "magnetic_order_without_4f_moments": "none"}, "notes_on_the_results": {"notes": ["VASP then ran HSE06 on two of the defect's structures and on the perfect cell, with the atoms held. Those are the states that were stable in r²SCAN or might become so, with any other spin that lay lowest in PBEsol but that neither of the two could hold, and the hybrid hasn't tested any other charge. The valence-band top is the perfect cell's highest level, moved by r²SCAN's step from its k-point to the true top, and the gap of 2.5 eV is HSE06's by our DFT code. The 4f electrons of Tb are held in the core, so any band edge, level or trapping that they would bring is left out.", "As the Fermi level rises through the gap, the defect's charge goes from +1 to 0. (+1/0) is shallow: no deeper state of its electron was found, and a hydrogen-like model with a calculated band mass of 0.44 free-electron masses binds it by roughly 0.037 eV. No negative state was found to be stable in the gap.", "Counting from the valence-band top, the study from r²SCAN+rVV10's energies, in the same gap, has (+1/0) shallow, about 0.037 eV from the conduction-band bottom by a hydrogen-like model.", "At a charge of +1, it has 8 Se at 3.00 to 3.49 Å, where Sr had 8 Se at 3.09 to 3.50 Å.", "In HSE06 some of the charge is in a band at a charge of 0, so that state is left out.", "Where La has a partly filled d or f shell, its levels are less sure, since its structures and spins come from semilocal functionals, and a hybrid too can misplace such a shell. At a charge of −1 the extra electrons spread widely from each of the search's usual starting structures that settled in PBEsol, whose conduction band lies too low. So four distorted starting structures were relaxed again at a k-point where that band lies 0.82 eV higher. None gave a settled structure with those electrons localised in the gap. A DX centre isn't ruled out.", "These further numbers aren't settled. A state at a charge of 0 isn't counted, since some of the charge is in a band. If it is counted, then by HSE06's own states, at +1 and 0, (+1/0) lies 0.09 eV below the conduction-band bottom. The energy of so spread an electron depends on the cell. At its one k-point, the perfect crystal's lowest empty level lies 0.27 eV above the conduction-band bottom, and the electron gains up to 0.09 eV by exchange with itself.", "A shallow level's depth isn't the hybrid's own, since the model takes its mass and permittivity from the study in r²SCAN. HSE06 often makes so wide a gap too narrow, by a few tenths of an eV or, in the widest, by over 2 eV, so levels may lie further from one edge or both than is given, and one just inside the true gap may be missed."], "on_the_method": {"known_error": "Twenty donors' levels were 0.13 eV from measured ones on average, but the eight deeper than 0.1 eV were 0.3 off and the worst 1.2."}}, "run_times": {"this_property": ["Our DFT code, r²SCAN single point, 2 runs (18 atoms): 32 s (20 k-points) and 84 s (80 k-points) on 4 vCPUs (Intel Xeon).", "Our DFT code, r²SCAN single point with band energies (18 atoms, 20 k-points, bands at 48 k-points): 29 s on 16 vCPUs (Intel Xeon).", "Our DFT code, r²SCAN single point with band energies, 2 runs (18 atoms): 26 s (20 k-points, bands at 9 k-points) and 61 s (81 k-points, bands at 4 k-points) on 4 vCPUs (Intel Xeon).", "Our DFT code, HSE06 single point (18 atoms, 20 k-points): 3.3 min on 16 vCPUs (Intel Xeon).", "Our DFT code, r²SCAN DFPT Γ-point phonons, permittivity and Born charges with their ground state (18 atoms, 40 k-points, 384-point k-mesh for the field's response in a reduced basis): 40 min on 16 vCPUs (Intel Xeon).", "pydefect, finite-size charge corrections, 12 runs: 2 to 4 s each on 4 vCPUs (AMD EPYC), summing to 35 s.", "Its runs, timed or not, include those on the perfect crystal, and the semilocal search for the defect's structures."]}}